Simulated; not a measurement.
{"formula": "ZrS2", "space_group": "P-3m1", "property": "each d shell's own U and V, and the gap and moments with them", "method": {"name": "linear response for U and V in r²SCAN, starting from the crystal as relaxed in r²SCAN+rVV10", "program": "dft", "settings": {"element": "Zr"}, "run_in": "r²SCAN+U+V", "as_run": ["The DFT code calculated U and V by linear response in r²SCAN, without spin and with no atom moved, and repeated that until they were self-consistent."], "by_quantity": ["band gap: r²SCAN with its own U and V"], "in_general": "U, the repulsion within a d shell, and V, that with the ligands' p shells, come from their occupations' response to shifted levels, self-consistently in r²SCAN, on the ground state's structure and magnetic order. A U belongs to its functional and orbitals, here the 2+ ions'. Gaps missed measured ones by 0.4 eV on average in chlorides, bromides and chalcogenides, and 1 in oxides. MnF₂'s is over 3 eV too narrow. The DFT code calculates the states, their responses and each U and V. Our own scripts take means, gaps and orbitals' shares from its outputs, and the middle of any V that it gives only as a range.", "caveats": ["U and V are calculated, but the orbitals on which they act were chosen here partly for giving gaps nearer to some measured ones, perhaps including this crystal's."]}, "notes": ["The DFT code calculated U and V by linear response in r²SCAN, without spin and with no atom moved, and repeated that until they were self-consistent."], "structure": {"cell": {"a": 3.674, "c": 5.86}, "sites": [["Zr", "1a", 0, 0, 0], ["S", "2d", "1/3", "2/3", 0.2462]], "relaxed_in": "r²SCAN+rVV10", "starting_structure": "a calculated one from the Materials Project"}, "values": {"mean_U_by_linear_response_in_r²SCAN_in_eV": 3.09, "mean_V_to_the_ligands_by_linear_response_in_r²SCAN_in_eV": 0.44, "band_gap_by_r²SCAN+U+V_in_eV": 1.9, "band_gap_by_r²SCAN+U_with_its_own_U_and_no_V_in_eV": 1.77, "largest_moment_of_an_atom_by_r²SCAN+U+V_in_μB": 0}, "notes_on_the_results": {"notes": ["U: Zr 3.09 eV. V: Zr–S 0.44 eV at 2.57 Å.", "Raising the d levels of one Zr atom drives electrons out of its shell at 0.404 per eV with the potential held, and at 0.187 once the other electrons have responded. U is roughly the difference of those two rates' reciprocals.", "Occupations of the natural d orbitals, out of 1: Zr, 2.13 electrons, 0.34 × 2, 0.13 × 3 of each spin.", "Band gap: U and V give 1.90 eV, the same U alone gives 1.77 eV, and plain r²SCAN gives 1.16 eV.", "Within 0.3 eV of the k-mesh's band edges, the valence band is 98% S p, and the conduction band 79% Zr d and 11% S p. Here d is counted on the 2+ ions' orbitals."]}, "run_times": {"this_calculation": ["r²SCAN+U+V self-consistent Hubbard parameters by DFPT with ground states and bands (3 atoms, 24 k-points, 36-point q-mesh): 56 s on 4 vCPUs (Intel Xeon)."]}}